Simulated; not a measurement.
{"formula": "MgIrAs", "space_group": "P-62m", "property": "relaxed structure and formation energy", "method": {"name": "r²SCAN", "program": "our DFT code", "known_error": "On compounds other than oxides and halides in our tests, it missed measured formation enthalpies by 0.06 eV per atom and volumes by 1.6% on average. Its competing phases and elements may have used any of our builds. Put on one zero, their energies agreed within 0.13 meV per atom in nine of ten, but about one magnetic run in fifty ended in another state."}, "notes": ["A learned potential took the relaxation's first steps, and DFT finished it. No distortion of lower symmetry was looked for, except any that an order of spins or orbitals brings, so the crystal may be unstable against one.", "The values with spin–orbit coupling rest on a further run, with no atom moved. All the others leave it out. In our tests on six compounds, our DFT code and VASP differed by 0.01 eV per atom on average in the coupling's effect on the formation energy.", "The hull is built from a list of measured and predicted phases of these elements, in the same method. Most of those were relaxed by a learned potential and then loosely by DFT, which in a few left the potential's cell as it was.", "In our tests the cohesive energies of 22 transition metals missed by 0.4 eV per atom on average, and a compound carries its elements' errors in proportion.", "The states at the Fermi level are averaged over about 0.1 eV.", "A label such as As1 counts that element's sites, in the structure's order.", "The formation energy is relative to hcp Mg, fcc Ir and black As (not its usual form).", "Our list of phases has no other structure of this formula, so none was compared."], "values": {"formation_energy_eV_per_atom": -0.483, "energy_above_hull_meV_per_atom": 80, "cohesive_energy_eV_per_atom": 4.38, "band_gap_eV": 0.0, "states_at_fermi_level_per_eV_per_atom": 0.22, "unenhanced_sommerfeld_coefficient_mJ_per_K2_per_mol_of_atoms": 0.53, "density_g_per_cm3": 10.05, "volume_Å3_per_atom": 16.05, "magnetic_order": "none", "formation_energy_with_spin_orbit_eV_per_atom": -0.47, "band_gap_with_spin_orbit_eV": 0.0, "states_at_fermi_level_with_spin_orbit_per_eV_per_atom": 0.24, "dimensions_of_bonding": 3, "is_polar": false, "nearest_neighbours_Å": {"Ir–As": 2.52, "Mg–As": 2.75}, "neighbours": {"Mg": "5 As (1 at 2.75 and 4 at 2.76 Å) and 6 Ir (2 at 2.93 and 4 at 3.09 Å)", "Ir": "4 As at 2.52 Å, 2 Ir at 2.77 Å and 6 Mg (2 at 2.93 and 4 at 3.09 Å) [IrAs₄ tetrahedron, angles 97 to 115°]", "As1": "6 Ir at 2.52 Å and 3 Mg at 2.75 Å", "As2": "3 Ir at 2.52 Å and 6 Mg at 2.76 Å [AsIr₃Mg₆ tricapped trigonal prism]"}, "shortest_distances_of_other_pairs_Å": {"Mg–Mg": 3.4}, "lowest_mixture_of_other_formulas": [{"formula": "Mg3As2", "space_group": "Ia-3", "share_of_atoms": 0.417, "formation_energy_eV_per_atom": -0.794, "structure_is_from": "the Materials Project"}, {"formula": "MgIr3", "space_group": "Imm2", "share_of_atoms": 0.333, "formation_energy_eV_per_atom": -0.28, "structure_is_by_analogy": true}, {"formula": "IrAs2", "space_group": "P2_1/c", "share_of_atoms": 0.25, "formation_energy_eV_per_atom": -0.555, "structure_is_from": "the Materials Project"}], "energy_above_that_mixture_meV_per_atom": 80}, "structure": {"cell": {"a": 6.547, "c": 3.89}, "sites": [["Mg", "3f", 0.4204, 0, 0], ["Ir", "3g", 0.7554, 0, 0.5], ["As", "1a", 0, 0, 0], ["As", "2d", "1/3", "2/3", 0.5]], "relaxed_in": "r²SCAN", "before_relaxation": {"source": "a calculated one from the Alexandria database", "space_group": "P-62m", "cell": {"a": 6.615, "c": 3.925}, "sites": [["Mg", "3f", 0.4208, 0, 0], ["Ir", "3g", 0.7536, 0, 0.5], ["As", "1a", 0, 0, 0], ["As", "2d", "1/3", "2/3", 0.5]]}}, "notes_on_the_results": {"notes": ["Through its 5 As, Mg shares edges with 6 Mg and 6 Ir, and corners with 10 Mg (Mg–As–Mg 120 to 138°) and 6 Ir. Through its 4 As, Ir shares edges with 6 Mg and 2 Ir, and corners with 6 Mg and 10 Ir (Ir–As–Ir 101 to 143°).", "No lower state came from starting with parallel spins.", "Its electrons could fill whole bands, but these overlap the next by at least 1.98 eV."]}, "run_times": {"relaxation_and_ground_state": ["The learned potential PET-MAD, first guess at the structure, which DFT may not use (9 atoms): 9 s on 4 vCPUs (AMD EPYC).", "Our DFT code, r²SCAN single point, 5 runs (9 atoms): from 5 s (324 k-points, light settings) to 29 s (324 k-points, spin-polarised, light settings) on 4 vCPUs, summing to 99 s.", "Our DFT code, r²SCAN relaxation (9 atoms, 360 k-points, 6 steps): 15 s on 4 vCPUs (AMD EPYC).", "Our DFT code, r²SCAN relaxation (9 atoms, 832 k-points, 4 steps): 8 s on 16 vCPUs (AMD EPYC).", "Our DFT code, r²SCAN single point with band energies (9 atoms, 360 k-points, bands at 144 k-points): 56 s on 4 vCPUs (Intel Xeon).", "Our DFT code, r²SCAN single point with density of states (9 atoms, 200 k-points, 1,600-point k-mesh for the density of states): 37 s on 4 vCPUs (Intel Xeon).", "Our DFT code, r²SCAN+SOC single point with density of states (9 atoms, 200 k-points, 1,600-point k-mesh for the density of states): 38 s on 16 vCPUs (Intel Xeon).", "Together these used 27 vCPU-minutes."]}}